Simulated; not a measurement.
{"series": "Ions by the loss of Me from MH2Me, in the gas", "what_changes": "the central atom, M", "about": "These values are gathered from the members' own records, and the series may have further members that aren't given here. A pair of members is compared in the methods that have both. The methods disagree on it if two put it in opposite orders, each by more than any stated margin, and it's otherwise too close to tell if one is within that margin. Signs are counted likewise. A percentage is null where the mean size is within the margin. Agreement between methods doesn't show that they're right.", "quantities": [{"quantity": "the threshold at 0 K of dissociative attachment, with the electron on what is lost, in eV", "methods_and_checks": ["A threshold is the least energy that an electron has to bring for the parts at rest, with no barrier or resonance calculated, and a negative one means that the step gives out energy. Single points in PySCF, in a triple-zeta basis with diffuse functions (quadruple zeta for CCSD(T)), on ωB97X-D3(BJ) structures, with a shared spin–orbit shift and, unless the value is vertical, zero-point energy. A member may never have been made. Each ion has the lowest form that any start reached. Other isomers weren't searched for, and may lie lower. Thresholds of attachment aren't checked against measurements."], "members": [{"member": "e⁻ + BH2Me → BH2 + CH3⁻", "ωB97M-V": 4.52, "PBE0-D3(BJ)": 4.49, "r²SCAN-D4": 4.34, "B2GP-PLYP-D3(BJ)": 4.44, "CCSD(T)": 4.41}, {"member": "e⁻ + AlH2Me → AlH2 + CH3⁻", "ωB97M-V": 3.54, "PBE0-D3(BJ)": 3.43, "r²SCAN-D4": 3.35, "B2GP-PLYP-D3(BJ)": 3.48, "CCSD(T)": 3.44}, {"member": "e⁻ + GaH2Me → GaH2 + CH3⁻", "ωB97M-V": 3.17, "PBE0-D3(BJ)": 3.2, "r²SCAN-D4": 3.11, "B2GP-PLYP-D3(BJ)": 3.23, "CCSD(T)": 3.18}, {"member": "e⁻ + InH2Me → InH2 + CH3⁻", "ωB97M-V": 2.7, "PBE0-D3(BJ)": 2.7, "r²SCAN-D4": 2.59, "B2GP-PLYP-D3(BJ)": 2.73, "CCSD(T)": 2.68}, {"member": "e⁻ + SiH2Me → SiH2 + CH3⁻", "ωB97M-V": 2.61, "PBE0-D3(BJ)": 3.0, "r²SCAN-D4": 3.05, "B2GP-PLYP-D3(BJ)": 2.83, "CCSD(T)": 2.67}, {"member": "e⁻ + GeH2Me → GeH2 + CH3⁻", "ωB97M-V": 2.04, "PBE0-D3(BJ)": 2.3, "r²SCAN-D4": 2.32, "B2GP-PLYP-D3(BJ)": 2.2, "CCSD(T)": 2.09}, {"member": "e⁻ + SnH2Me → SnH2 + CH3⁻", "ωB97M-V": 1.68, "PBE0-D3(BJ)": 1.83, "r²SCAN-D4": 1.83, "B2GP-PLYP-D3(BJ)": 1.72, "CCSD(T)": 1.64}, {"member": "e⁻ + PH2Me → PH2 + CH3⁻", "ωB97M-V": 3.01, "PBE0-D3(BJ)": 3.03, "r²SCAN-D4": 2.88, "B2GP-PLYP-D3(BJ)": 2.97, "CCSD(T)": 2.92}, {"member": "e⁻ + AsH2Me → AsH2 + CH3⁻", "ωB97M-V": 2.59, "PBE0-D3(BJ)": 2.69, "r²SCAN-D4": 2.57, "B2GP-PLYP-D3(BJ)": 2.63, "CCSD(T)": 2.56}, {"member": "e⁻ + SbH2Me → SbH2 + CH3⁻", "ωB97M-V": 2.33, "PBE0-D3(BJ)": 2.43, "r²SCAN-D4": 2.31, "B2GP-PLYP-D3(BJ)": 2.37, "CCSD(T)": 2.3}], "agreement": {"margin": 0.05, "all methods": {"on_each_member's_sign": {"agree": 10, "disagree": 0}, "on_each_pair's_order": {"agree": 40, "disagree": 2, "too_close_to_tell": 3}}, "PBE0-D3(BJ) against ωB97M-V": {"on_each_member's_sign": {"agree": 10, "disagree": 0}, "on_each_pair's_order": {"agree": 41, "disagree": 1, "too_close_to_tell": 3}, "mean_difference": 0.091, "mean_absolute_difference_as_percent_of_the_mean_size": 4.2, "mean_absolute_difference_in_changes_between_members_as_percent_of_their_mean_size": 18.2}, "r²SCAN-D4 against ωB97M-V": {"on_each_member's_sign": {"agree": 10, "disagree": 0}, "on_each_pair's_order": {"agree": 40, "disagree": 2, "too_close_to_tell": 3}, "mean_difference": 0.016, "mean_absolute_difference_as_percent_of_the_mean_size": 5.6, "mean_absolute_difference_in_changes_between_members_as_percent_of_their_mean_size": 25.5}, "B2GP-PLYP-D3(BJ) against ωB97M-V": {"on_each_member's_sign": {"agree": 10, "disagree": 0}, "on_each_pair's_order": {"agree": 43, "disagree": 1, "too_close_to_tell": 1}, "mean_difference": 0.041, "mean_absolute_difference_as_percent_of_the_mean_size": 2.7, "mean_absolute_difference_in_changes_between_members_as_percent_of_their_mean_size": 11.5}, "CCSD(T) against ωB97M-V": {"on_each_member's_sign": {"agree": 10, "disagree": 0}, "on_each_pair's_order": {"agree": 43, "disagree": 0, "too_close_to_tell": 2}, "mean_difference": -0.03, "mean_absolute_difference_as_percent_of_the_mean_size": 1.9, "mean_absolute_difference_in_changes_between_members_as_percent_of_their_mean_size": 7.5}}}, {"quantity": "the threshold at 0 K of dissociative ionisation, in eV", "methods_and_checks": ["A threshold is the least energy that an electron has to bring for the parts at rest, with no barrier or resonance calculated, and a negative one means that the step gives out energy. Single points in PySCF, in a triple-zeta basis with diffuse functions (quadruple zeta for CCSD(T)), on ωB97X-D3(BJ) structures, with a shared spin–orbit shift and, unless the value is vertical, zero-point energy. A member may never have been made. Each ion has the lowest form that any start reached. Other isomers weren't searched for, and may lie lower. The check that follows covers only the members that are marked as within it. On 16 measured thresholds of dissociative ionisation (of halomethanes, three hydrides and three carbonyls), ωB97M-V is off by a mean of 0.25 eV (2.1%), which passes the limit of 3% that was set beforehand, as do its trends."], "members": [{"member": "e⁻ + BH2Me → BH2⁺ + CH3 + 2 e⁻", "ωB97M-V": 12.73, "PBE0-D3(BJ)": 12.85, "r²SCAN-D4": 12.75, "B2GP-PLYP-D3(BJ)": 12.6, "CCSD(T)": 12.67}, {"member": "e⁻ + AlH2Me → AlH2⁺ + CH3 + 2 e⁻", "ωB97M-V": 10.56, "PBE0-D3(BJ)": 10.57, "r²SCAN-D4": 10.51, "B2GP-PLYP-D3(BJ)": 10.49, "CCSD(T)": 10.59}, {"member": "e⁻ + GaH2Me → GaH2⁺ + CH3 + 2 e⁻", "ωB97M-V": 10.18, "PBE0-D3(BJ)": 10.17, "r²SCAN-D4": 10.14, "B2GP-PLYP-D3(BJ)": 10.13, "CCSD(T)": 10.24}, {"member": "e⁻ + InH2Me → InH2⁺ + CH3 + 2 e⁻", "ωB97M-V": 9.41, "PBE0-D3(BJ)": 9.34, "r²SCAN-D4": 9.26, "B2GP-PLYP-D3(BJ)": 9.33, "CCSD(T)": 9.41}, {"member": "e⁻ + SiH2Me → SiH2⁺ + CH3 + 2 e⁻", "ωB97M-V": 11.71, "PBE0-D3(BJ)": 11.86, "r²SCAN-D4": 11.79, "B2GP-PLYP-D3(BJ)": 11.68, "CCSD(T)": 11.83}, {"member": "e⁻ + GeH2Me → GeH2⁺ (as loosely held pieces) + CH3 + 2 e⁻", "note": "GeH2⁺ has 2 stretched or broken Ge–H bonds (2.19 Å) and 1 new H–H contact at a bonding distance (0.77 Å). Without the long bonds, its pieces are Ge (Hirshfeld charge +0.82) and H2 (Hirshfeld charge +0.18). So this value isn't comparable with an intact ion's.", "ωB97M-V": 10.83, "PBE0-D3(BJ)": 11.03, "r²SCAN-D4": 11.09, "B2GP-PLYP-D3(BJ)": 10.9, "CCSD(T)": 11.03}, {"member": "e⁻ + SnH2Me → SnH2⁺ (as loosely held pieces) + CH3 + 2 e⁻", "note": "SnH2⁺ has 2 stretched or broken Sn–H bonds (2.47 Å) and 1 new H–H contact at a bonding distance (0.76 Å). Without the long bonds, its pieces are Sn (Hirshfeld charge +0.86) and H2 (Hirshfeld charge +0.14). So this value isn't comparable with an intact ion's.", "ωB97M-V": 9.45, "PBE0-D3(BJ)": 9.51, "r²SCAN-D4": 9.51, "B2GP-PLYP-D3(BJ)": 9.29, "CCSD(T)": 9.44}, {"member": "e⁻ + PH2Me → PH2⁺ + CH3 + 2 e⁻", "ωB97M-V": 12.74, "PBE0-D3(BJ)": 12.95, "r²SCAN-D4": 12.91, "B2GP-PLYP-D3(BJ)": 12.71, "CCSD(T)": 12.77}, {"member": "e⁻ + AsH2Me → AsH2⁺ + CH3 + 2 e⁻", "ωB97M-V": 11.95, "PBE0-D3(BJ)": 12.11, "r²SCAN-D4": 12.11, "B2GP-PLYP-D3(BJ)": 11.93, "CCSD(T)": 11.96}, {"member": "e⁻ + SbH2Me → SbH2⁺ + CH3 + 2 e⁻", "ωB97M-V": 11.02, "PBE0-D3(BJ)": 11.09, "r²SCAN-D4": 11.05, "B2GP-PLYP-D3(BJ)": 10.94, "CCSD(T)": 10.95}], "agreement": {"margin": 0.05, "all methods": {"on_each_member's_sign": {"agree": 10, "disagree": 0}, "on_each_pair's_order": {"agree": 42, "disagree": 1, "too_close_to_tell": 2}}, "PBE0-D3(BJ) against ωB97M-V": {"on_each_member's_sign": {"agree": 10, "disagree": 0}, "on_each_pair's_order": {"agree": 43, "disagree": 0, "too_close_to_tell": 2}, "mean_difference": 0.09, "mean_absolute_difference_as_percent_of_the_mean_size": 1.0, "mean_absolute_difference_in_changes_between_members_as_percent_of_their_mean_size": 7.7}, "r²SCAN-D4 against ωB97M-V": {"on_each_member's_sign": {"agree": 10, "disagree": 0}, "on_each_pair's_order": {"agree": 42, "disagree": 0, "too_close_to_tell": 3}, "mean_difference": 0.054, "mean_absolute_difference_as_percent_of_the_mean_size": 0.9, "mean_absolute_difference_in_changes_between_members_as_percent_of_their_mean_size": 9.8}, "B2GP-PLYP-D3(BJ) against ωB97M-V": {"on_each_member's_sign": {"agree": 10, "disagree": 0}, "on_each_pair's_order": {"agree": 42, "disagree": 0, "too_close_to_tell": 3}, "mean_difference": -0.058, "mean_absolute_difference_as_percent_of_the_mean_size": 0.7, "mean_absolute_difference_in_changes_between_members_as_percent_of_their_mean_size": 5.0}, "CCSD(T) against ωB97M-V": {"on_each_member's_sign": {"agree": 10, "disagree": 0}, "on_each_pair's_order": {"agree": 42, "disagree": 1, "too_close_to_tell": 2}, "mean_difference": 0.031, "mean_absolute_difference_as_percent_of_the_mean_size": 0.5, "mean_absolute_difference_in_changes_between_members_as_percent_of_their_mean_size": 6.3}}}, {"quantity": "the threshold at 0 K of dissociative attachment, with the electron on what remains, in eV", "methods_and_checks": ["A threshold is the least energy that an electron has to bring for the parts at rest, with no barrier or resonance calculated, and a negative one means that the step gives out energy. Single points in PySCF, in a triple-zeta basis with diffuse functions (quadruple zeta for CCSD(T)), on ωB97X-D3(BJ) structures, with a shared spin–orbit shift and, unless the value is vertical, zero-point energy. A member may never have been made. Each ion has the lowest form that any start reached. Other isomers weren't searched for, and may lie lower. Thresholds of attachment aren't checked against measurements."], "members": [{"member": "e⁻ + BH2Me → BH2⁻ + CH3", "note": "The singlet of BH2⁻ lies too close to its triplet to be sure of its spin.", "ωB97M-V": 4.3, "PBE0-D3(BJ)": 4.02, "r²SCAN-D4": 3.72, "B2GP-PLYP-D3(BJ)": 4.25, "CCSD(T)": 4.2}, {"member": "e⁻ + AlH2Me → AlH2⁻ + CH3", "ωB97M-V": 2.48, "PBE0-D3(BJ)": 2.36, "r²SCAN-D4": 2.29, "B2GP-PLYP-D3(BJ)": 2.5, "CCSD(T)": 2.38}, {"member": "e⁻ + GaH2Me → GaH2⁻ + CH3", "ωB97M-V": 2.04, "PBE0-D3(BJ)": 2.01, "r²SCAN-D4": 1.88, "B2GP-PLYP-D3(BJ)": 2.11, "CCSD(T)": 2.05}, {"member": "e⁻ + InH2Me → InH2⁻ + CH3", "ωB97M-V": 1.4, "PBE0-D3(BJ)": 1.31, "r²SCAN-D4": 1.15, "B2GP-PLYP-D3(BJ)": 1.36, "CCSD(T)": 1.32}, {"member": "e⁻ + SiH2Me → SiH2⁻ + CH3", "ωB97M-V": 1.69, "PBE0-D3(BJ)": 1.69, "r²SCAN-D4": 1.54, "B2GP-PLYP-D3(BJ)": 1.75, "CCSD(T)": 1.65}, {"member": "e⁻ + GeH2Me → GeH2⁻ + CH3", "ωB97M-V": 1.08, "PBE0-D3(BJ)": 1.07, "r²SCAN-D4": 0.89, "B2GP-PLYP-D3(BJ)": 1.13, "CCSD(T)": 1.08}, {"member": "e⁻ + SnH2Me → SnH2⁻ + CH3", "ωB97M-V": 0.59, "PBE0-D3(BJ)": 0.53, "r²SCAN-D4": 0.35, "B2GP-PLYP-D3(BJ)": 0.55, "CCSD(T)": 0.52}, {"member": "e⁻ + PH2Me → PH2⁻ + CH3", "ωB97M-V": 1.83, "PBE0-D3(BJ)": 1.82, "r²SCAN-D4": 1.62, "B2GP-PLYP-D3(BJ)": 1.81, "CCSD(T)": 1.76}, {"member": "e⁻ + AsH2Me → AsH2⁻ + CH3", "ωB97M-V": 1.45, "PBE0-D3(BJ)": 1.46, "r²SCAN-D4": 1.28, "B2GP-PLYP-D3(BJ)": 1.45, "CCSD(T)": 1.4}, {"member": "e⁻ + SbH2Me → SbH2⁻ + CH3", "ωB97M-V": 1.07, "PBE0-D3(BJ)": 1.06, "r²SCAN-D4": 0.9, "B2GP-PLYP-D3(BJ)": 1.08, "CCSD(T)": 1.02}], "agreement": {"margin": 0.05, "all methods": {"on_each_member's_sign": {"agree": 10, "disagree": 0}, "on_each_pair's_order": {"agree": 43, "disagree": 0, "too_close_to_tell": 2}}, "PBE0-D3(BJ) against ωB97M-V": {"on_each_member's_sign": {"agree": 10, "disagree": 0}, "on_each_pair's_order": {"agree": 43, "disagree": 0, "too_close_to_tell": 2}, "mean_difference": -0.06, "mean_absolute_difference_as_percent_of_the_mean_size": 3.5, "mean_absolute_difference_in_changes_between_members_as_percent_of_their_mean_size": 8.1}, "r²SCAN-D4 against ωB97M-V": {"on_each_member's_sign": {"agree": 10, "disagree": 0}, "on_each_pair's_order": {"agree": 43, "disagree": 0, "too_close_to_tell": 2}, "mean_difference": -0.231, "mean_absolute_difference_as_percent_of_the_mean_size": 12.9, "mean_absolute_difference_in_changes_between_members_as_percent_of_their_mean_size": 10.0}, "B2GP-PLYP-D3(BJ) against ωB97M-V": {"on_each_member's_sign": {"agree": 10, "disagree": 0}, "on_each_pair's_order": {"agree": 43, "disagree": 0, "too_close_to_tell": 2}, "mean_difference": 0.006, "mean_absolute_difference_as_percent_of_the_mean_size": 2.0, "mean_absolute_difference_in_changes_between_members_as_percent_of_their_mean_size": 4.8}, "CCSD(T) against ωB97M-V": {"on_each_member's_sign": {"agree": 10, "disagree": 0}, "on_each_pair's_order": {"agree": 43, "disagree": 0, "too_close_to_tell": 2}, "mean_difference": -0.055, "mean_absolute_difference_as_percent_of_the_mean_size": 3.2, "mean_absolute_difference_in_changes_between_members_as_percent_of_their_mean_size": 4.0}}}]}